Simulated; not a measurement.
{"formula": "Mg2Ge", "space_group": "Fm-3m", "property": "the gap in a hybrid made for molecules, with unscreened exchange at long range", "method": {"name": "a long-range corrected hybrid, starting from the crystal as relaxed in r²SCAN", "program": "dft", "settings": {"hybrid": "LC-wPBE"}, "run_in": "LC-ωPBE", "as_run": ["The DFT code calculated the crystal as relaxed in r²SCAN, with no atom moved, in LC-ωPBE, which has no exact exchange at short range and 100% at long range, on PBE."], "in_general": "CAM-B3LYP (Yanai et al., 2004) and LC-ωPBE (Vydrov and Scuseria, 2006) lack a crystal's screening. Spin–orbit coupling and zero-point motion are left out. Allowing for those, in our tests CAM-B3LYP's gaps were 1 to 3 eV too wide in semiconductors and main-group oxides, and LC-ωPBE's 4 to 5, reaching 5 and 7 with partly filled d shells. CAM-B3LYP was within about 1 eV in alkali halides and alkaline-earth fluorides. The DFT code gives the levels and the moments. Our own scripts find the band edges, taking levels between the k-mesh's points from a like hybrid of shorter range."}, "notes": ["The DFT code calculated the crystal as relaxed in r²SCAN, with no atom moved, in LC-ωPBE, which has no exact exchange at short range and 100% at long range, on PBE."], "values": {"band_gap_by_LC-ωPBE_in_eV": 4.09}, "structure": {"cell": {"a": 6.367}, "sites": [["Mg", "8c", 0.25, 0.25, 0.25], ["Ge", "4a", 0, 0, 0]], "relaxed_in": "r²SCAN", "starting_structure": "a measured one from the Crystallography Open Database"}, "notes_on_the_results": {"notes": ["Band gap (LC-ωPBE): 4.09 eV, indirect, from Γ to X. The least direct gap is 5.79 eV, at Γ. r²SCAN's own gap is 0.44 eV, and its least direct gap is 1.67 eV."]}, "run_times": {"this_calculation": ["LC-ωPBE single point (3 atoms, 6×6×6 k-mesh): 7 s on 16 vCPUs (Intel Xeon).", "The DFT code, double-range-separated hybrid single point with band energies (3 atoms, 6×6×6 k-mesh, bands at 1 k-point): 8 s on 16 vCPUs (Intel Xeon).", "Together these used 4.0 vCPU-minutes."]}}